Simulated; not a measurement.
{"formula": "CaMg2", "space_group": "P6_3/mmc", "property": "an error bar on a formation energy", "method": {"name": "BEEF-vdW's ensemble, starting from the crystal as relaxed in r²SCAN", "program": "VASP 6.6.1", "settings": {"compare": "elements"}, "run_in": "BEEF-vdW", "as_run": ["Energies in BEEF-vdW, by VASP. Each spread is one standard deviation over its ensemble of functionals, with the structures and densities held.", "The crystal was relaxed again in BEEF-vdW, and its volume grew by 1.2%."], "by_quantity": ["formation energy: BEEF-vdW, with its ensemble's spread"], "in_general": "The crystal, its elements and competing phases are relaxed in BEEF-vdW, which has an ensemble of variants (Wellendorff et al., 2012). All variants are GGAs with the same dispersion, so their spread misses shared errors. Of our 124 nonmagnetic compounds, 65% had a measured enthalpy within one spread. BEEF-vdW's formation enthalpies averaged 0.18 eV per atom too shallow for insulators, 0.12 for carbides, nitrides and borides, and about right for intermetallics. VASP gives the energies, their parts, forces and stresses, and ASE makes the ensemble's members from the parts. Our own scripts step the structures to their minima, take differences between phases, and work out the members' spread and shares."}, "notes": ["Energies in BEEF-vdW, by VASP. Each spread is one standard deviation over its ensemble of functionals, with the structures and densities held.", "It wasn't set against any competing phase."], "values": {"formation_energy_in_BEEF-vdW_in_eV_per_atom": -0.129, "spread_of_the_formation_energy_over_BEEF-vdW's_ensemble_in_eV_per_atom": 0.028}, "structure": {"cell": {"a": 6.232, "c": 10.083}, "sites": [["Ca", "4f", "1/3", "2/3", 0.0619], ["Mg", "2a", 0, 0, 0], ["Mg", "6h", 0.8315, 0.663, 0.25]], "relaxed_in": "r²SCAN", "starting_structure": "a measured one from the Crystallography Open Database"}, "notes_on_the_results": {"notes": ["The crystal was relaxed again in BEEF-vdW, and its volume grew by 1.2%.", "Formation energy: −0.129 eV per atom, with a spread of 0.028, from fcc Ca (space group Fm-3m) and hcp Mg (space group P6_3/mmc)."], "on_the_method": {"uncertainty_of_the_calculation": {"formation energy": "0.03 eV per atom"}}}, "run_times": {"this_calculation": ["VASP, BEEF-vdW single point, 2 runs (12 atoms): 47 s (18 k-points, light settings) and 1.9 min (196 k-points) on 16 vCPUs (AMD EPYC).", "The learned potential PET-OMat, finite-difference Hessian to precondition DFT's relaxation, 2 runs (12 atoms): 12 to 14 s each on 4 vCPUs (AMD EPYC).", "VASP, BEEF-vdW relaxation, 2 runs (12 atoms, 4 steps): 5.1 min (75 k-points) and 5.4 min (196 k-points) on 16 vCPUs (AMD EPYC).", "VASP, BEEF-vdW single point with its error ensemble, 3 runs: from 15 s (1 atom, 14×14×14 k-mesh) to 1.7 min (12 atoms, 196 k-points) on 16 vCPUs (AMD EPYC), summing to 2.4 min.", "Together these used 4.2 vCPU-hours."]}}